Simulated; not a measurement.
{"formula": "CsGeVF6", "space_group": "P1", "property": "relaxed structure and formation energy", "method": {"name": "r²SCAN+U (U = 1 eV on V)", "program": "dft", "known_error": "On oxides and halides with a U in our tests, it missed measured formation enthalpies by 0.03 eV per atom and volumes by 1% on average. Its competing phases and elements may have used any of our builds. Put on one zero, their energies agreed within 0.13 meV per atom in nine of ten, but about one magnetic run in fifty ended in another state."}, "notes": ["The hull is built from a list of measured and predicted phases of these elements, in the same method. Most of those were relaxed by a learned potential and then loosely by DFT, which in a few left the potential's cell as it was.", "The energies of the metals with a U, and of O₂, F₂ and Cl₂, each have a shift that is fitted to measured formation enthalpies.", "In our tests on fluorides of Cr and Co, the method favoured the metal's higher valence by about 0.2 eV per metal atom, which bears on the energy above the hull.", "A label such as F1 counts that element's sites, in the structure's order.", "Our list of phases has no other structure of this formula, so none was compared.", "In our tests on five chlorides and bromides, the gap in r²SCAN with a U was up to 1.5 eV too narrow. We have tested no fluoride, whose gap may be several eV too narrow.", "r²SCAN+U can choose the wrong magnetic order, or give one to a crystal that really has none."], "caution": "Some of these results are doubtful; see the notes after them.", "values": {"formation_energy_eV_per_atom": -2.831, "energy_above_hull_meV_per_atom": 103, "band_gap_eV": 2.06, "gap_is_direct": false, "least_direct_gap_eV": 2.09, "density_g_per_cm3": 3.64, "volume_Å3_per_atom": 18.76, "magnetic_order": "ferromagnetic", "kind_of_order_is_decided_in_this_method": false, "net_moment_μB_per_formula_unit": 2.0, "dimensions_of_bonding": 3, "is_polar": true, "nearest_neighbours_Å": {"V–F": 1.82, "Ge–F": 1.92, "Cs–F": 2.95}, "neighbours": {"Cs": "10 F at 2.95 to 3.55 Å [1 more F at 3.73 Å]", "Ge": "4 F (3 at 1.92 to 1.96 and 1 at 2.58 Å) [GeF₃ trigonal pyramid; 1 more F at 2.68 Å]", "V": "6 F at 1.82 to 2.14 Å [VF₆ octahedron, uneven bonds, angles 72 to 101°]", "F1": "1 Ge at 1.94 Å, 1 V at 2.05 Å (Ge–F–V 119°) and 2 Cs at 3.08 and 3.52 Å", "F2": "1 Ge at 1.96 Å, 1 V at 2.04 Å (Ge–F–V 96°) and 1 Cs at 3.12 Å", "F3": "1 V at 1.88 Å and 2 Cs at 3.07 and 3.24 Å", "F4": "1 Ge at 1.92 Å, 1 V at 2.14 Å (Ge–F–V 94°) and 2 Cs at 3.12 and 3.42 Å", "F5": "1 V at 1.82 Å and 1 Cs at 2.96 Å", "F6": "1 V at 1.89 Å, 1 Ge at 2.58 Å (V–F–Ge 82°) and 2 Cs at 2.95 and 3.55 Å"}, "shortest_distances_of_other_pairs_Å": {"Ge–V": 2.97}, "lowest_mixture_of_other_formulas": [{"formula": "Cs2GeF6", "space_group": "Fm-3m", "share_of_atoms": 0.5, "formation_energy_eV_per_atom": -3.031, "structure_is_from": "the Materials Project"}, {"formula": "VF3", "space_group": "R-3c", "share_of_atoms": 0.444, "formation_energy_eV_per_atom": -3.192}, {"formula": "Ge", "share_of_atoms": 0.056}], "energy_above_that_mixture_meV_per_atom": 103}, "structure": {"cell": {"a": 5.711, "b": 5.831, "c": 5.658, "alpha": 88.91, "beta": 89.66, "gamma": 63.67}, "sites": [["Cs", "1a", 0, 0, 0], ["Ge", "1a", 0.3347, 0.3593, 0.4641], ["V", "1a", 0.6655, 0.6329, 0.4296], ["F", "1a", 0.022, 0.5284, 0.2721], ["F", "1a", 0.3152, 0.6854, 0.5692], ["F", "1a", 0.5182, 0.9203, 0.2261], ["F", "1a", 0.5023, 0.4469, 0.2078], ["F", "1a", 0.7703, 0.7648, 0.6725], ["F", "1a", 0.8011, 0.2961, 0.5559]], "relaxed_in": "r²SCAN+U (U = 1 eV on V)", "before_relaxation": {"source": "a calculated one from the Alexandria database", "space_group": "P1", "cell": {"a": 5.496, "b": 5.864, "c": 6.122, "alpha": 89.97, "beta": 87.51, "gamma": 67.64}, "sites": [["Cs", "1a", 0, 0, 0], ["Ge", "1a", 0.3144, 0.3458, 0.4957], ["V", "1a", 0.673, 0.6645, 0.4754], ["F", "1a", 0.0399, 0.5755, 0.3073], ["F", "1a", 0.3389, 0.6459, 0.6361], ["F", "1a", 0.4859, 0.9006, 0.2628], ["F", "1a", 0.608, 0.398, 0.303], ["F", "1a", 0.69, 0.9218, 0.654], ["F", "1a", 0.8918, 0.4143, 0.6705]]}}, "notes_on_the_results": {"notes": ["DFT reaches this structure both by itself and after a learned potential has taken the relaxation's first steps. No distortion of lower symmetry was looked for, except any that an order of spins or orbitals brings, so the crystal may be unstable against one.", "The lowest orders that were compared lie within 1 meV per magnetic atom of each other, so in this method the crystal would order only below about 10 K, if at all, unless other pairs of spins couple more strongly.", "The crystal's relaxation moved far from the starting structure.", "Through its 4 F, Ge shares a face with 1 V, and a corner with 1 V. Through its 6 F, V shares a face with 1 Ge, and a corner with 1 Ge. That count leaves out Cs.", "The formation energy is relative to bcc Cs, diamond Ge, V's fitted energy and F₂'s fitted energy.", "The magnetic order is undecided, since the lowest states are too close to rank with confidence.", "Occupations of the d shells' natural orbitals, out of 1 for each spin, with U = 1 eV on V: V, majority 0.99 × 2, 0.24, 0.16, 0.15 and minority 0.20, 0.15, 0.12, 0.07 × 2.", "The electrons with a U may settle in several states, and this is the lowest that a search found in this cell.", "The band gap is indirect, from the zone-boundary point k = (0.5, 0.5, 0.5) to the zone-boundary point k = (0, 0, 0.5). Both edges of the gap belong to the majority spin. The least direct gap within one spin lies at the zone-boundary point k = (0.5, 0, −0.5). Here k is in the reciprocal axes of the conventional cell."]}, "run_times": {"relaxation_and_ground_state": ["The learned potential PET-OMat, first guess at the structure, which DFT may not use (9 atoms): 8 s on 4 vCPUs (AMD EPYC).", "r²SCAN+U single point, 21 runs: from 10 s (9 atoms, 48 k-points, light settings) to 37 s (9 atoms, 60 k-points, spin-polarised) on 4 vCPUs (Intel Xeon), summing to 9.3 min.", "r²SCAN+U single point, 10 runs (spin-polarised): from 11 s (9 atoms, 120 k-points, light settings) to 96 s (9 atoms, 240 k-points) on 16 vCPUs (Intel Xeon), summing to 5.5 min.", "r²SCAN+U search for the lowest filling of the orbitals, 3 runs (9 atoms, spin-polarised, light settings): from 20 s (18 k-points) to 23 s (3×3×3 k-mesh) on 4 vCPUs (Intel Xeon), summing to 64 s.", "r²SCAN+U relaxation, 6 runs (spin-polarised): from 15 s (9 atoms, 48 k-points, 10 steps) to 73 s (18 atoms, 36 k-points, 12 steps) on 16 vCPUs (Intel Xeon), summing to 3.3 min.", "r²SCAN+U single point with band energies, 2 runs (9 atoms, 240 k-points, spin-polarised): 42 s (bands at 204 k-points) and 47 s (bands at 90 k-points) on 16 vCPUs (Intel Xeon).", "Together these used 3.4 vCPU-hours."]}}